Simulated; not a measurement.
{"fragment": "Ru(CH3CH)", "formula": "RuC2H4", "face": "Ru(0001)", "about": "Part of a network of reactions for the thermal atomic layer deposition of Ru on itself. The slab was cut from the crystal at rev-vdW-DF2's lattice (a = 2.711, c = 4.276 Å), and is 6.4 Å thick, with its lowest 50% of atoms held. In rev-vdW-DF2's tests of this slab with Cl, CO and an adatom, a finer k-mesh than the energies' moved an energy of adsorption by up to 0.01 eV (0.5%), a wider cell (where the site was the same) by 0.01 eV (0.6%), and more held layers by 0.07 eV (3.3%), where the percentages are of those energies' mean size.", "method": "Plane-wave PAW DFT. rev-vdW-DF2 made the structures and vibrations, from starts that learned potentials proposed, and r²SCAN+rVV10, optB88-vdW and RPBE are single points on those structures. optB88-vdW is close kin to rev-vdW-DF2, so their agreement shows little, and RPBE has no dispersion, so it binds large fragments too weakly. A star marks what is adsorbed. Each fragment is alone in its cell on a clean face, where a film that grows is crowded and rough. Energies are electronic, with no zero-point energy unless they say so. The slab is Ru64, with its lowest 32 atoms held, in a cell of 1.02 nm² by 22.5 Å, with a dipole correction. Its k-mesh is 2×2 shifted for structures and 3×3 shifted for energies, which are extrapolated from a Gaussian smearing of 0.2 eV. Each energy had a search for lower electronic states. rev-vdW-DF2's also tested for a magnet, and the other methods have spin only where it found one. Free molecules and solids were relaxed in rev-vdW-DF2 too, in cells and meshes of their own, and each method has one cutoff for them and the slab. Atoms count as bonded within 1.22 times the sum of their covalent radii plus 0.1 Å, and hollows of different stacking aren't told apart. Wavenumbers are with the slab held still, so by the reduced mass the stretch of a bond to one of its atoms is too low, by up to about half where that atom is much the lighter.", "search": "The learned potential PET-MAD relaxed 48 starts, which were made by docking it at random sites. It then tried 32 changes to the lowest. Another learned potential relaxed 96 more starts. DFT relaxed 2 of the proposed structures.", "known_errors": ["Against 9 binding energies of H, O and small molecules on Ru, Rh and Ir, derived from measurements, the mean absolute error was 0.33 eV (29% of the mean size) in rev-vdW-DF2, 0.49 (43%) in r²SCAN+rVV10, 0.33 (29%) in optB88-vdW and 0.29 (25%) in RPBE. In rev-vdW-DF2, all of them were too strong. RPBE's error is mostly that of NH₃ and two alkanes, which it binds too weakly or not at all. In rev-vdW-DF2, 7 differences between them of over 0.2 eV (0.61 on average) were 25% off, and 100% had the right sign. So rev-vdW-DF2 missed our pass mark (0.2 eV and 25%, with differences under 50% off and 85% right in sign). Trends between faces are barely tested. No measured case had a halogen, a precursor or a large ligand, or was on Mo or a compound.", "In all 26 whole reactions that were checked against tabulated enthalpies (of metal halides, carbonyls and RuO₄), all four methods put the way from the gaseous precursor to the film too far uphill, by a mean 1.6 to 1.9 eV a molecule (47% to 57% of the mean size). Their spread doesn't show this error, and how it's shared among the steps is unknown.", "A random 75 early fragments were searched again, about three times as hard and from another seed. In rev-vdW-DF2 that found a state over 0.1 eV lower (3% of a mean formation energy) in 6 of them, by at most 0.8 eV. The larger ones among them had had about 50 to 65 starts on PET-MAD, where later ones have 112."], "formation_energy_eV": {"reaction": "Ru(solid) + 2 CH4(g) → Ru(CH3CH)* + 2 H2(g)", "rev-vdW-DF2": 2.44, "r²SCAN+rVV10": 2.49, "optB88-vdW": 2.38, "RPBE": 3.08, "range": "0.70 eV, 27% of their mean size (0.11 eV without RPBE)", "signs": "agree"}, "in_rev-vdW-DF2": {"bonded": "Ru to 3 Ru; C to 1 Ru", "bonds_to_the_slab_Å": {"Ru1–Ru(s)": [2.37, 2.37, 2.56], "C2–Ru(s)": [2.09]}, "own_bonds_Å": {"Ru1–C2": 2.01, "C2–H3": 1.11, "C2–C4": 1.51, "C4–H5": 1.1, "C4–H6": 1.11, "C4–H7": 1.11}, "bader_charge_e": -0.14, "bader_charges_e": {"Ru1": 0.16, "C2": -0.34, "H3": 0.02, "C4": 0.01, "H5": -0.01, "H6": 0.01, "H7": 0.02}, "work_function_eV": {"clean": 5.3, "with_it": 4.61}, "d_band_centre_of_the_bonded_atoms_when_clean_eV": -1.46, "largest_move_of_a_slab_atom_Å": 0.15, "wavenumbers_cm-1": "60 99 124 156 190 202 263 394 504 727 902 947 1011 1190 1332 1388 1409 2858 2878 2913 2931", "poses_and_their_eV_above_it_on_the_structures_mesh": [["Ru to 3 Ru; C to 1 Ru", 0.0], ["Ru to 3 Ru; C to 2 Ru; H to 1 Ru", 0.08]], "structure_Å": "Ru1 0.00 0.00 1.82; C2 -0.03 1.98 2.20; H3 0.94 2.29 2.63; C4 -1.20 2.50 3.00; H5 -2.18 2.15 2.63; H6 -1.12 2.21 4.07; H7 -1.23 3.61 2.97; Ru(s) 1.47 -0.60 0.06; Ru(s) 0.01 1.91 0.11; Ru(s) -1.47 -0.62 0.06"}, "run_times": ["a search for a fragment's poses with the learned potential PET-MAD (71 atoms): 142 s on 16 vCPUs (AMD EPYC).", "relaxations with a learned potential, and not DFT (71 atoms): 17 s on one shared H100.", "rev-vdW-DF2 relaxation of a slab, 3 runs (64 to 71 atoms): 29 to 117 s each on 16 vCPUs (AMD EPYC).", "rev-vdW-DF2 single point on a slab, with a search for lower electronic states, 4 runs (64 to 71 atoms): 16 to 310 s each on 16 vCPUs (AMD EPYC).", "r²SCAN+rVV10 single point on a slab, with a search for lower electronic states, 2 runs (64 to 71 atoms): 116 to 130 s each on 16 vCPUs (AMD EPYC).", "optB88-vdW single point on a slab, with a search for lower electronic states, 2 runs (64 to 71 atoms): 32 to 38 s each on 16 vCPUs (AMD EPYC).", "RPBE single point on a slab, with a search for lower electronic states, 2 runs (64 to 71 atoms): 24 to 34 s each on 16 vCPUs (AMD EPYC).", "rev-vdW-DF2 force constants of an adsorbate by finite differences in the DFT code, 2 runs (71 atoms): 177 to 252 s each on 16 vCPUs (AMD EPYC)."]}